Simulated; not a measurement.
{"formula": "Rb2MnI4", "space_group": "P2_1/m", "property": "Bader charges", "method": {"name": "r²SCAN+U+rVV10 (U = 1.7 eV on Mn), with Bader's analysis of the density", "program": "our DFT code", "known_error": "In our tests on over 100 crystals, our DFT code's and VASP's mean charges of an element differed by 0.01 e in the median, and by about 0.3 e at most, in perchlorates, where our DFT code's match a calculation with all the electrons."}, "notes": ["A Bader charge is not an oxidation state: in a salt it's usually smaller, and in an alloy it also counts how the atoms share the space.", "Our own script averages the atoms' charges, and gives any maximum of the density on a bond between two like atoms of a non-metal or metalloid to those atoms.", "The values leave out spin–orbit coupling.", "The remaining notes are on the crystal's structure and ground state.", "In our tests on five chlorides and bromides, the gap in r²SCAN with a U was up to 1.5 eV too narrow.", "With spin–orbit coupling a gap in r²SCAN+U+rVV10 is usually too narrow, so it needn't be nearer the real one than the gap without.", "r²SCAN+U+rVV10 can choose the wrong magnetic order, or give one to a crystal that really has none."], "caution": "The crystal's structure or ground state is in some doubt; see the notes after the results.", "values": {"mean_charges_e": {"Rb": 0.84, "Mn": 1.14, "I": -0.71}, "mean_basin_volumes_Å3": {"Rb": 30.6, "Mn": 16.1, "I": 56.5}}, "structure": {"cell": {"a": 7.817, "b": 8.126, "c": 10.185, "beta": 109.27}, "sites": [["Rb", "2e", 0.2058, 0.25, 0.0443], ["Rb", "2e", 0.2755, 0.25, 0.577], ["Mn", "2e", 0.7873, 0.25, 0.2076], ["I", "2e", 0.5785, 0.25, 0.3717], ["I", "2e", 0.6104, 0.25, 0.9291], ["I", "4f", 0.02, 0.5075, 0.2713]], "relaxed_in": "r²SCAN+U+rVV10 (U = 1.7 eV on Mn)", "starting_structure": "a calculated one, made by putting other elements into a structure from the Materials Project or the Crystallography Open Database and relaxing it with the learned potential PET-OMat"}, "ground_state": {"method": "r²SCAN+U+rVV10", "program": "our DFT code", "energy_above_hull_meV_per_atom": 0, "magnetic_order": "antiferromagnetic"}, "notes_on_the_results": {"notes": ["The remaining notes are on the crystal's structure and ground state.", "The ground state's band edges weren't searched for again with spin–orbit coupling, so its gap with that may be too wide."]}, "run_times": {"this_property": ["Our DFT code, r²SCAN+U+rVV10 single point with Bader charges (28 atoms, 36 k-points, spin-polarised): 2.6 min on 16 vCPUs (Intel Xeon)."]}}